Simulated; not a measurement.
{"formula": "Y8ZnP3Te4", "space_group": "R-3m", "property": "relaxed structure and formation energy", "method": {"name": "r²SCAN+rVV10", "program": "dft"}, "notes": ["A learned potential took the relaxation's first steps, and DFT finished it. No distortion of lower symmetry was looked for, except any that an order of spins or orbitals brings, so the crystal may be unstable against one.", "The values with spin–orbit coupling rest on a further run, with no atom moved. All the others leave it out.", "The hull is built from a list of measured and predicted phases of these elements, in the same method. Most of those were relaxed by a learned potential and then loosely by DFT, which in a few left the potential's cell as it was.", "In our tests the cohesive energies of 22 transition metals missed by 0.4 eV per atom on average, and a compound carries its elements' errors in proportion.", "The states at the Fermi level are averaged over about 0.1 eV.", "A label such as Y1 counts that element's sites, in the structure's order.", "Our list of phases has no other structure of this formula, so none was compared."], "values": {"formation_energy_eV_per_atom": -1.586, "energy_above_hull_meV_per_atom": 42, "cohesive_energy_eV_per_atom": 5.15, "band_gap_eV": 0.0, "states_at_fermi_level_per_eV_per_atom": 0.26, "unenhanced_sommerfeld_coefficient_mJ_per_K2_per_mol_of_atoms": 0.62, "density_g_per_cm3": 5.51, "volume_Å3_per_atom": 26.01, "magnetic_order": "none", "formation_energy_with_spin_orbit_eV_per_atom": -1.582, "band_gap_with_spin_orbit_eV": 0.0, "states_at_fermi_level_with_spin_orbit_per_eV_per_atom": 0.26, "dimensions_of_bonding": 3, "is_polar": false, "nearest_neighbours_Å": {"Y–P": 2.81, "Y–Zn": 2.85, "Y–Te": 3.09}, "neighbours": {"Y1": "3 P at 2.81 Å and 3 Te at 3.13 Å [YP₃Te₃ octahedron, angles 83 to 95°]", "Y2": "2 P at 2.83 Å, 1 Zn at 2.85 Å and 3 Te (1 at 3.09 and 2 at 3.10 Å)", "Zn": "6 Y at 2.85 Å [octahedron, angles 86 to 94°]", "P": "6 Y (2 at 2.81 and 4 at 2.83 Å)", "Te1": "6 Y at 3.09 Å", "Te2": "6 Y (4 at 3.10 and 2 at 3.13 Å)"}, "shortest_distances_of_other_pairs_Å": {"Y–Y": 3.83}, "lowest_mixture_of_other_formulas": [{"formula": "Y2PTe", "space_group": "P6_3/mmc", "share_of_atoms": 0.75, "formation_energy_eV_per_atom": -1.838, "structure_is_by_analogy": true}, {"formula": "Y6ZnTe5", "space_group": "C2/m", "share_of_atoms": 0.15, "formation_energy_eV_per_atom": -1.411, "structure_is_from": "Alexandria"}, {"formula": "YZn", "space_group": "Pm-3m", "share_of_atoms": 0.1, "formation_energy_eV_per_atom": -0.383, "structure_is_from": "the Materials Project"}], "energy_above_that_mixture_meV_per_atom": 42}, "structure": {"cell": {"a": 8.295, "c": 20.955}, "sites": [["Y", "6c", 0, 0, 0.263], ["Y", "18h", 0.166, 0.834, 0.594], ["Zn", "3a", 0, 0, 0], ["P", "9e", 0.5, 0, 0], ["Te", "3b", 0, 0, 0.5], ["Te", "9d", 0.5, 0, 0.5]], "relaxed_in": "r²SCAN+rVV10", "before_relaxation": {"source": "a calculated one from the Alexandria database", "space_group": "R-3m", "cell": {"a": 8.318, "c": 21.121}, "sites": [["Y", "6c", 0, 0, 0.2638], ["Y", "18h", 0.1645, 0.8355, 0.5941], ["Zn", "3a", 0, 0, 0], ["P", "9e", 0.5, 0, 0], ["Te", "3b", 0, 0, 0.5], ["Te", "9d", 0.5, 0, 0.5]]}}, "notes_on_the_results": {"notes": ["Through its 3 P and 3 Te, Y1 shares edges with 12 Y, and corners with 6 Y (Y–P/Te–Y 180°). Through its 2 P and 3 Te, Y2 shares edges with 8 Y, and corners with 9 Y (Y–P/Te–Y 84 to 180°). That count leaves out Zn.", "The formation energy is relative to hcp Y (ferromagnetic in r²SCAN+rVV10, unlike the real metal; the moments lower that metal by about 40 meV per Y atom), hcp Zn, black P (measured enthalpies usually start from red P or else from white P, which lies higher) and trigonal Te.", "No lower state came from starting with parallel spins."], "on_the_method": {"known_error": "On compounds with a large volume per atom in our tests, it missed measured formation enthalpies by 0.06 eV per atom and volumes by 1.7% on average. Its competing phases and elements may have used any of our builds. Put on one zero, their energies agreed within 0.13 meV per atom in nine of ten, but about one magnetic run in fifty ended in another state."}}, "run_times": {"relaxation_and_ground_state": ["The learned potential PET-MAD, first guess at the structure, which DFT may not use (16 atoms): 10 s on 4 vCPUs (Intel Xeon).", "r²SCAN+rVV10 single point, 2 runs (16 atoms): 19 s (108 k-points, light settings) and 20 s (3×3×3 k-mesh, spin-polarised) on 4 vCPUs (Intel Xeon).", "r²SCAN+rVV10 single point, 3 runs (16 atoms): from 5 s (108 k-points, spin-polarised, light settings) to 19 s (8×8×8 k-mesh) on 16 vCPUs, summing to 38 s.", "r²SCAN+rVV10 relaxation (16 atoms, 98 k-points, 6 steps): 9 s on 16 vCPUs (AMD EPYC).", "r²SCAN+rVV10 single point with band energies (16 atoms, 5×5×5 k-mesh, bands at 65 k-points): 27 s on 16 vCPUs (Intel Xeon).", "r²SCAN+rVV10 single point with density of states (16 atoms, 4×4×4 k-mesh, 8×8×8 k-mesh for the density of states): 14 s on 16 vCPUs (Intel Xeon).", "r²SCAN+rVV10+SOC single point with density of states (16 atoms, 4×4×4 k-mesh, 8×8×8 k-mesh for the density of states): 28 s on 16 vCPUs (AMD EPYC).", "Together these used 34 vCPU-minutes."]}}